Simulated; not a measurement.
{"material": "amorphous SiO₂/largely crystalline HfO₂ with an oxide layer of Y", "family": "dipole layers between amorphous silica and largely crystalline hafnia", "design": {"dopant": "Y", "codopant": null, "share": 50}, "added_cations_1e14_per_cm2": {"Y": 7.26}, "method": "Learned potentials made this structure. NEP89 quenched the two films, and PET-MAD relaxed them, and then, with every mass set to 25 u, melted the middle of the stack at 5000 K, held it at 3200 K for 4.5 ps, cooled it to 1400 K in 9 ps and then to 100 K, and relaxed it. r²SCAN at 500 eV (PAW, Γ point, dipole correction) then relaxed it for up to 12 steps, towards 0.12 eV/Å. Atoms tagged 0 stayed where the potentials put them, and those tagged 2 moved as one body. The undoped stacks' and crystalline oxides' values were calculated beforehand in the DFT code, with the same PAW files. A threshold shift is the vacuum step of a blank, which is the same stack with a layer of HfO₂, less this stack's.", "check_against_measurements": "This method missed its check: for six elements, differences between mean shifts were 0.32 V off, where 0.25 was allowed and predicting no change gives 0.44. That supports a large change's direction, and not its size. The other quantities are unchecked. Measured with Y alone, in other stacks: −0.14 V for 0.1 nm of its oxide, and −0.22 V for 0.7 nm (Zheng et al., IEEE Transactions on Electron Devices, 2022).", "limits": "There is no silicon channel, gate metal or fixed charge, and the layer was put at the interface by hand. The potentials have no explicit long-range electrostatics. PET-MAD's energies favour large dipoles more than r²SCAN's do, so it probably exaggerates differences between layers. The slab's free faces can set its gap. The melt's height is fixed by an assumed volume for each oxide, which the added thickness mostly repeats.", "note": "This is one small glass. Its step scatters from glass to glass by 0.6 to 1.2 V, depending on the layer, so only the mean of many is a prediction. A state's shares are as the DFT code divides it among the atoms, and another division would give other shares.", "zero_of_the_shifts": "The blank only adds HfO₂ to HfO₂, which should shift nothing, yet its vacuum step lies 0.26 ± 0.05 V from that of the stack with no layer, for an unknown cause. So the zero of these shifts is unsure by about that much, and those from the blank were mostly more negative than the measured ones.", "threshold_shift_of_all_cells_V": {"mean": -0.468, "standard_error": 0.07, "cells": 128, "mean_from_the_stack_with_no_layer": -0.203}, "r2SCAN": {"vacuum_step_hafnia_less_silica_eV": 0.015, "slab_gap_eV": 3.738, "highest_filled_state_shares": {"O": 0.94, "Si": 0.0, "Hf": 0.04, "Y": 0.02}, "lowest_empty_state_shares": {"O": 0.66, "Si": 0.14, "Hf": 0.04, "Y": 0.16}, "threshold_shift_V": -1.508, "largest_force_left_eV_per_angstrom": 0.101, "dopants": {"Y": {"effective_coordination_number": 5.2, "oxygen_bond_angstrom": 2.247, "share_of_its_oxygens_on_Si": 0.33, "share_of_its_oxygens_on_Hf": 0.7}}, "Si_O_Si_bridges": 43, "oxygens_on_one_Si": 10, "O_O_bonds": 0}, "HSE06_on_that_structure": {"vacuum_step_hafnia_less_silica_eV": -0.004, "slab_gap_eV": 4.749}, "structure_from_the_learned_potentials": {"cell_angstrom": [10.5, 10.5, 29.0], "elements": "O Si Si O O Si Si O O Si O O Si O O O O O Si O O O O O O O O O Si O O Si O O O Si Si O O O Si O O O Si O O Si O O Si Si Si O Si O O O O Si O O Si Si Si O Si Si O O O O Hf Hf O Hf Hf O O O Hf Hf O O O O O O O O O O Hf O O O Hf Hf Hf O O O O O O Hf O Hf O O O O O O O O O Hf Hf Hf O O O Hf O O O Hf O O Hf Hf Hf O O Hf O O Hf O O Hf O Hf O O Y Y Y O Y O O O O Y O Y Y O Y O O O", "tags": "10001011111010010011000010101010111011110000100001011100011010100010011012111211221212221212222112122111222112121122222121111112121121222211112211111111111111111111", "positions_angstrom": [[10.224, 0.22, 9.918], [2.773, 7.508, 6.172], [5.548, 6.995, 6.976], [3.584, 1.217, 7.918], [1.58, 1.879, 9.487], [3.217, 6.475, 8.683], [2.441, 5.681, 13.2], [5.183, 3.01, 12.679], [3.616, 0.177, 10.197], [4.135, 10.079, 11.596], [7.487, 2.542, 9.408], [2.497, 7.604, 7.772], [6.617, 2.459, 13.243], [8.548, 8.969, 6.014], [0.393, 4.509, 6.751], [2.945, 8.93, 11.833], [6.854, 7.806, 7.488], [10.115, 5.268, 9.114], [3.16, 1.539, 9.457], [3.495, 6.626, 13.978], [9.142, 8.653, 8.585], [6.147, 5.694, 6.215], [2.276, 0.732, 5.785], [8.913, 0.657, 7.552], [3.24, 4.701, 12.146], [10.33, 0.14, 5.407], [0.937, 1.224, 12.038], [8.212, 4.478, 7.458], [0.379, 1.613, 10.551], [4.796, 1.503, 5.635], [9.649, 5.46, 11.77], [2.027, 4.667, 6.705], [3.041, 6.845, 10.216], [8.219, 9.282, 12.081], [3.773, 2.697, 10.398], [0.05, 9.358, 9.005], [6.573, 3.908, 9.516], [3.838, 0.445, 12.937], [3.274, 9.131, 15.091], [5.433, 7.492, 15.671], [6.69, 4.342, 6.916], [7.545, 0.778, 5.291], [4.416, 7.71, 6.02], [2.776, 3.269, 6.295], [7.199, 10.338, 11.425], [5.593, 3.934, 8.058], [2.401, 5.958, 5.737], [9.656, 5.201, 7.567], [9.346, 6.672, 6.956], [9.959, 2.998, 10.601], [8.824, 0.057, 6.02], [4.367, 3.729, 11.494], [2.078, 7.778, 11.075], [0.812, 8.394, 10.196], [1.202, 10.078, 6.112], [2.55, 5.073, 8.193], [4.798, 6.534, 8.337], [1.51, 6.799, 12.26], [5.49, 4.45, 10.592], [6.364, 1.635, 6.048], [7.816, 4.824, 10.062], [6.475, 1.238, 7.63], [9.393, 4.584, 10.43], [3.366, 1.736, 6.402], [7.773, 1.135, 8.614], [0.888, 9.844, 7.703], [3.853, 7.564, 15.33], [8.456, 7.984, 7.28], [6.737, 3.186, 5.803], [2.726, 6.976, 16.395], [7.512, 0.082, 9.833], [1.851, 8.677, 5.519], [4.32, 3.108, 18.869], [4.433, 2.018, 23.283], [7.696, 3.606, 13.638], [7.882, 2.871, 19.581], [0.85, 8.261, 19.594], [2.682, 0.87, 23.707], [0.936, 9.436, 17.924], [7.796, 9.469, 18.122], [2.68, 9.936, 22.18], [6.185, 9.934, 22.178], [9.706, 4.398, 20.107], [4.433, 3.271, 21.701], [9.388, 6.969, 14.534], [6.185, 8.562, 23.648], [9.683, 8.56, 23.659], [7.944, 8.523, 21.696], [4.425, 1.398, 17.465], [2.68, 6.122, 23.708], [6.031, 1.915, 19.465], [4.433, 0.547, 21.892], [9.68, 4.681, 22.184], [7.932, 5.799, 21.888], [6.184, 0.869, 23.706], [2.58, 9.554, 20.097], [7.873, 8.239, 19.676], [4.432, 7.269, 23.28], [2.459, 5.689, 18.07], [0.924, 8.523, 21.696], [7.935, 3.273, 21.699], [5.742, 3.908, 17.338], [2.485, 7.085, 19.631], [6.263, 9.691, 20.097], [0.932, 0.55, 21.891], [2.679, 4.682, 22.186], [4.431, 5.796, 21.893], [0.941, 2.973, 19.552], [6.228, 7.122, 19.814], [6.184, 3.311, 23.654], [2.74, 1.947, 19.563], [7.935, 0.55, 21.888], [2.154, 1.28, 15.026], [9.695, 9.682, 19.91], [0.931, 3.272, 21.704], [2.678, 8.562, 23.648], [6.182, 6.121, 23.707], [7.935, 2.017, 23.282], [6.182, 4.683, 22.183], [6.309, 5.552, 18.336], [4.434, 8.521, 21.696], [8.147, 4.246, 18.054], [9.607, 7.098, 19.904], [6.087, 0.216, 18.277], [7.932, 6.827, 17.804], [0.782, 1.599, 17.738], [9.652, 1.86, 19.67], [7.934, 7.269, 23.279], [6.199, 10.182, 16.26], [9.678, 3.309, 23.658], [9.649, 0.25, 18.081], [1.849, 0.151, 13.457], [0.929, 7.27, 23.281], [2.651, 4.432, 19.871], [9.679, 6.117, 23.708], [9.683, 9.931, 22.182], [9.682, 0.866, 23.709], [0.93, 5.798, 21.892], [4.346, 7.995, 19.658], [6.247, 4.416, 19.975], [4.427, 6.22, 18.372], [9.612, 5.624, 18.507], [2.682, 3.312, 23.659], [0.932, 2.016, 23.286], [0.627, 9.138, 13.762], [0.674, 4.349, 18.001], [0.652, 8.28, 15.932], [9.739, 7.891, 12.592], [1.28, 3.078, 16.116], [9.477, 9.643, 16.267], [4.537, 0.598, 15.295], [7.153, 1.277, 12.229], [6.229, 1.86, 14.702], [3.065, 3.864, 17.314], [4.477, 9.338, 18.228], [7.472, 8.478, 16.131], [1.39, 4.847, 14.114], [2.674, 0.239, 18.287], [7.541, 2.999, 16.175], [9.675, 3.51, 15.634], [9.586, 4.805, 13.911], [7.94, 1.518, 17.761], [0.578, 6.868, 17.799], [5.678, 9.672, 11.517]]}, "structure_after_r2SCAN": {"cell_angstrom": [10.5, 10.5, 29.0], "elements": "O Si Si O O Si Si O O Si O O Si O O O O O Si O O O O O O O O O Si O O Si O O O Si Si O O O Si O O O Si O O Si O O Si Si Si O Si O O O O Si O O Si Si Si O Si Si O O O O Hf Hf O Hf Hf O O O Hf Hf O O O O O O O O O O Hf O O O Hf Hf Hf O O O O O O Hf O Hf O O O O O O O O O Hf Hf Hf O O O Hf O O O Hf O O Hf Hf Hf O O Hf O O Hf O O Hf O Hf O O Y Y Y O Y O O O O Y O Y Y O Y O O O", "tags": "10001011111010010011000010101010111011110000100001011100011010100010011012111211221212221212222112122111222112121122222121111112121121222211112211111111111111111111", "positions_angstrom": [[10.186, 0.211, 9.883], [2.773, 7.508, 6.172], [5.548, 6.995, 6.976], [3.584, 1.217, 7.918], [1.523, 1.921, 9.491], [3.217, 6.475, 8.683], [2.168, 5.388, 12.949], [4.931, 2.907, 12.691], [3.255, -0.062, 10.067], [3.937, 9.92, 11.438], [7.468, 2.509, 9.433], [2.497, 7.604, 7.772], [6.368, 2.234, 13.07], [8.548, 8.969, 6.014], [0.393, 4.509, 6.751], [2.786, 8.761, 11.824], [6.854, 7.806, 7.488], [10.115, 5.268, 9.114], [3.05, 1.407, 9.42], [3.28, 6.287, 13.675], [9.142, 8.653, 8.585], [6.147, 5.694, 6.215], [2.276, 0.732, 5.785], [8.913, 0.657, 7.552], [2.945, 4.423, 11.86], [10.33, 0.14, 5.407], [0.851, 1.103, 12.015], [8.212, 4.478, 7.458], [0.332, 1.583, 10.558], [4.796, 1.503, 5.635], [9.458, 5.398, 11.709], [2.027, 4.667, 6.705], [3.028, 6.804, 10.213], [7.953, 9.115, 11.942], [3.886, 2.407, 10.335], [0.05, 9.358, 9.005], [6.508, 3.851, 9.518], [3.687, 0.313, 12.75], [3.052, 8.816, 14.704], [5.143, 7.108, 15.358], [6.69, 4.342, 6.916], [7.545, 0.778, 5.291], [4.416, 7.71, 6.02], [2.776, 3.269, 6.295], [6.986, 10.175, 11.238], [5.593, 3.934, 8.058], [2.401, 5.958, 5.737], [9.656, 5.201, 7.567], [9.346, 6.672, 6.956], [9.893, 2.967, 10.587], [8.824, 0.057, 6.02], [4.229, 3.554, 11.412], [1.935, 7.628, 11.03], [0.75, 8.323, 10.124], [1.202, 10.078, 6.112], [2.55, 5.073, 8.193], [4.798, 6.534, 8.337], [1.287, 6.564, 12.058], [5.412, 4.315, 10.609], [6.364, 1.635, 6.048], [7.74, 4.82, 9.969], [6.475, 1.238, 7.63], [9.312, 4.536, 10.363], [3.366, 1.736, 6.402], [7.773, 1.135, 8.614], [0.888, 9.844, 7.703], [3.573, 7.245, 15.021], [8.456, 7.984, 7.28], [6.737, 3.186, 5.803], [2.403, 6.677, 16.045], [7.453, -0.019, 9.706], [1.851, 8.677, 5.519], [4.001, 2.633, 18.597], [4.051, 1.478, 22.89], [7.466, 3.355, 13.443], [7.537, 2.37, 19.235], [0.514, 7.772, 19.22], [2.3, 0.33, 23.314], [0.57, 8.988, 17.566], [7.469, 8.999, 17.779], [2.298, 9.396, 21.786], [5.803, 9.394, 21.785], [9.335, 3.875, 19.717], [4.05, 2.731, 21.308], [9.059, 6.732, 14.342], [5.803, 8.021, 23.255], [9.301, 8.02, 23.266], [7.561, 7.983, 21.303], [4.128, 0.948, 17.176], [2.298, 5.582, 23.315], [5.71, 1.396, 19.165], [4.051, 0.006, 21.499], [9.298, 4.14, 21.791], [7.55, 5.259, 21.495], [5.801, 0.329, 23.313], [2.214, 9.056, 19.687], [7.531, 7.714, 19.291], [4.05, 6.729, 22.887], [2.145, 5.251, 17.69], [0.542, 7.983, 21.303], [7.553, 2.733, 21.306], [5.41, 3.419, 16.98], [2.145, 6.591, 19.257], [5.85, 9.123, 19.698], [0.549, 0.01, 21.498], [2.297, 4.142, 21.793], [4.049, 5.256, 21.5], [0.593, 2.473, 19.193], [5.889, 6.594, 19.439], [5.802, 2.771, 23.261], [2.388, 1.457, 19.195], [7.552, 0.01, 21.495], [1.934, 0.821, 14.914], [9.332, 9.156, 19.547], [0.549, 2.731, 21.311], [2.296, 8.022, 23.255], [5.8, 5.581, 23.314], [7.552, 1.476, 22.888], [5.8, 4.143, 21.79], [5.953, 5.08, 17.955], [4.051, 7.981, 21.303], [7.782, 3.793, 17.743], [9.266, 6.582, 19.522], [5.746, -0.268, 17.941], [7.598, 6.345, 17.409], [0.424, 1.157, 17.408], [9.298, 1.343, 19.329], [7.552, 6.729, 22.886], [5.918, 9.754, 15.918], [9.296, 2.768, 23.264], [9.294, -0.22, 17.758], [1.703, -0.231, 13.313], [0.547, 6.73, 22.887], [2.342, 3.942, 19.495], [9.297, 5.577, 23.315], [9.3, 9.391, 21.788], [9.3, 0.326, 23.316], [0.548, 5.257, 21.499], [4.019, 7.528, 19.257], [5.79, 3.894, 19.575], [4.093, 5.802, 17.938], [9.282, 5.132, 18.134], [2.3, 2.771, 23.266], [0.549, 1.476, 22.893], [0.383, 8.821, 13.487], [0.375, 3.893, 17.684], [0.291, 7.871, 15.634], [9.432, 7.654, 12.393], [0.997, 2.643, 15.843], [9.137, 9.279, 15.912], [4.32, 0.284, 15.049], [6.849, 1.134, 11.966], [6.051, 1.482, 14.454], [2.759, 3.425, 16.957], [4.12, 8.865, 17.811], [7.187, 8.037, 15.768], [1.101, 4.568, 13.84], [2.331, -0.22, 17.883], [7.289, 2.594, 15.909], [9.41, 3.211, 15.414], [9.306, 4.561, 13.781], [7.596, 1.061, 17.436], [0.236, 6.399, 17.401], [5.461, 9.506, 11.212]]}, "run_times": ["melt and quench of 2 cells with the learned potential PET-MAD, 64 runs (164 atoms): 2,638 to 8,267 s each on 4 vCPUs (AMD EPYC, Intel Xeon).", "r²SCAN relaxation, 128 runs (164 atoms): 107 to 719 s each on 16 vCPUs (AMD EPYC, Intel Xeon).", "HSE06 single point, 4 runs (164 atoms): 399 to 619 s each on 16 vCPUs (AMD EPYC, Intel Xeon)."]}